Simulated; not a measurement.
{"formula": "SrCu2Sb2", "space_group": "I4/mmm", "property": "optical response and colour of a metal", "method": {"name": "r²SCAN", "program": "dft", "known_error": "In our tests on 21 metals, its reflectance near 633 nm missed the measured one by 4 percentage points in the median, but by 19 to 28 in copper, TiN and AuAl₂, and in an earlier test by 38 in VN."}, "notes": ["The spectrum is that of independent particles, without local fields or spin–orbit coupling. The free electrons' damping isn't calculated, but taken as 0.1 eV. The transitions between bands are smeared by 0.1 eV, and their lifetimes, which would smooth peaks and dips, are left out.", "r²SCAN puts the filled d bands of Cu too high, so any transitions from them begin too low, in a true metal by some tenths of an eV.", "The lowest plasmon is taken as the first energy at which ε₁ rises through zero with an ε₂ under 2, or under 5 if that zero is sharp. The strongest peak of energy loss can lie far higher. Over 8 eV ε₁ often grazes zero, so the plasmon can be many eV wide, and another zero could have counted. Its energy hasn't been tested against measurement."], "caution": "The crystal's structure or ground state is in some doubt; see the notes after the results.", "structure": {"cell": {"a": 4.485, "c": 11.451}, "sites": [["Sr", "2a", 0, 0, 0], ["Cu", "4d", 0, 0.5, 0.25], ["Sb", "4e", 0, 0, 0.3678]], "relaxed_in": "r²SCAN", "starting_structure": "a calculated one from the Open Quantum Materials Database"}, "values": {"unscreened_plasma_energy_of_free_electrons_eV": 3.41, "least_unscreened_plasma_energy_over_polarisations_eV": 3.26, "polarisation_of_plasmon_and_onset": "none, as they are those of the mean ε", "lowest_plasmon_eV": 13.44, "interband_onset_eV": null, "reflectance_percent": {"450 nm": 46, "550 nm": 48, "633 nm": 48, "650 nm": 48}, "permittivity_at_633_nm": {"ε1": 2.7, "ε2": 13}, "interband_ε2": {"0.5 eV": 12, "0.75 eV": 16, "1 eV": 19, "1.25 eV": 30, "1.5 eV": 19, "2 eV": 12, "3 eV": 14, "5 eV": 6.9}, "colour_CIELAB": {"L*": 75, "a*": -1, "b*": 2, "C*": 2}, "sunlight_absorbed_by_an_opaque_piece_percent": 52, "daylight_through_a_10_nm_film_percent": 30, "width_of_hyperbolic_range_eV": 0.0, "absorption_of_a_small_sphere_in_water_um2_per_um3": {"400 to 700 nm": 13, "700 to 1350 nm": 5.8}, "mean_interband_ε2_from_800_to_2500_nm": 20}, "ground_state": {"method": "r²SCAN", "program": "dft", "energy_above_hull_meV_per_atom": 49, "magnetic_order": "none"}, "notes_on_the_results": {"notes": ["A reflectance is a flat surface's at normal incidence, and the colour is that of its mirror reflection in daylight. They and ε are means over polarisations. The film is free-standing, and the sunlight is AM1.5G. The sphere is far smaller than the wavelength, and a value for a range is a mean over photon energy.", "The crystal is so anisotropic that the film is calculated from the whole tensor of ε, and not from its mean. The film's value is the daylight that passes through flat grains which are much wider than the wavelength, averaged over all their orientations, for unpolarised light that falls face on. A single crystal 10 nm thick would pass 27 to 33%, depending on its orientation. A film whose grains are far smaller than its thickness would pass 30%, by Bruggeman's effective medium. We haven't tested either model of the grains against a measured film, and grains of a size between them can give a value outside both.", "The free electrons' plasma energy is 3.41 eV (3.5 across c and 3.3 along c). The mean ε₁ first rises through zero at 0.65 eV, but with an ε₂ of 17 that is too damped to count as a plasmon. The lowest zero that is sharp, or has little loss, is the plasmon at 13.44 eV.", "Up to 8 eV, the mean ε₂ of the transitions between bands has local peaks of 31 at 1.2 eV and 15 at 2.8 eV. It is already over 1 at 0.3 eV, the lowest energy that is looked at, so no onset is given. A clear window, in which it stays under 1 just above the plasmon, is looked for only where the plasmon lies under 5 eV.", "At 633 nm, by axis, ε is 11 + 9.5i across c and −14 + 19i along c. Depending on the polarisation, it reflects 37% across c and 70% along c, a contrast of 33 points.", "The absorption of a small sphere of it in water has no strong, clear peak between 0.5 and 5 eV, but rises to 75 μm² per μm³ by 5 eV. The sphere's plasmon needs ε₁ near −3.5 and a small ε₂.", "From 1.27 eV to 3.86 eV, ε₁ is negative for one polarisation and positive for another, and that is the widest of several such stretches. But to count as hyperbolic it has to be larger in size than ε₂ in both, and no such range is 0.05 eV wide. Within that stretch it comes nearest at 2.12 eV, where ε is 12 + 10i across c and −12 + 14i along c.", "The remaining notes are on the crystal's structure and ground state.", "The crystal lies 49 meV per atom above another structure of this formula, one from the Materials Project in space group P4/nmm."]}, "run_times": {"this_property": ["r²SCAN single point with independent-particle optics (5 atoms, 512 k-points, 78 bands, k·p interpolation between the k-points): 28 s on 4 vCPUs (AMD EPYC)."]}}